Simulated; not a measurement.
{"formula": "TaPd3", "space_group": "I4/mmm", "property": "pair of antisites", "of": {"defect": "Pd and Ta on each other's sites", "charge": 0}, "method": {"name": "r²SCAN supercell, relaxed in a fixed cell", "program": "dft", "known_error": "It wasn't checked against measurement; in seven tests a larger cell changed it by up to 0.34 eV, and may change it by more where the two atoms aren't neighbours or leave their sites."}, "notes": ["Two nearby atoms of unlike elements, from among Pd and Ta, were exchanged in a supercell of 64 atoms that repeats every 11.0 Å, and all atoms were relaxed in the fixed cell.", "An element's sites are numbered in the order in which the structure lists them.", "The values leave out spin–orbit coupling."], "structure": {"cell": {"a": 3.894, "c": 8.007}, "sites": [["Ta", "2a", 0, 0, 0], ["Pd", "2b", 0, 0, 0.5], ["Pd", "4d", 0, 0.5, 0.25]], "relaxed_in": "r²SCAN", "starting_structure": "a measured one from the Crystallography Open Database"}, "values": {"energy_to_exchange_two_nearby_atoms_eV": 2.04}, "ground_state": {"method": "r²SCAN", "program": "dft", "energy_above_hull_meV_per_atom": 0, "magnetic_order": "none"}, "notes_on_the_results": {"notes": ["The cheapest pair is Pd2–Ta (2.79 Å), whose exchange takes 2.04 eV.", "The mean distance to the atoms that were nearest to each site goes from 2.78 to 2.79 Å with Ta on Pd2's site and from 2.78 to 2.80 Å with Pd on Ta's site.", "A learned potential (PET-OMat) gave DFT its first guesses, and found no other low minimum by pushing the atoms around this pair, leaving aside any in which it goes back. Also relaxed: Pd1–Ta (2.75 Å), 0.08 eV higher."]}, "run_times": {"this_property": ["The learned potential PET-OMat, relaxations of a supercell with an antisite pair (64 atoms, 2 defect positions): 26 s on 16 vCPUs (Intel Xeon).", "r²SCAN relaxation in a fixed cell, 3 runs (64 atoms, 16 k-points, 4 steps): 3.6 to 6.2 min each on 16 vCPUs (AMD EPYC), summing to 14 min.", "r²SCAN single point, 6 runs (64 atoms): from 3.7 min (16 k-points, spin-polarised) to 17 min (144 k-points) on 16 vCPUs, summing to 59 min.", "r²SCAN single point, 2 runs (4 atoms): 2 s (256 k-points) and 9 s (2,304 k-points) on 4 vCPUs (AMD EPYC).", "Together these used 20 vCPU-hours.", "Its runs, timed or not, include those on the perfect crystal."]}}